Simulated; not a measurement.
{"formula": "TlSe", "space_group": "I4/mcm", "property": "relaxed structure and ground state", "method": {"name": "PBE0", "program": "dft", "in_general": "The crystal is relaxed with density functional theory in a plane-wave PAW code, using PBE0, a hybrid functional with a quarter of exact exchange, with spin. DFT starts from a learned potential's guess (PET-MAD or PET-OMat) where that lies near the starting structure, and from the starting structure too where the guess goes far. A few collinear magnetic orders are tried wherever a moment survives, and the relaxation keeps the starting symmetry unless such an order lowers it. All this is at 0 K, for perfectly ordered crystals, without zero-point energy, spin–orbit coupling, a Hubbard U or long-range dispersion forces. Here r²SCAN relaxes each crystal first and searches its magnetic orders. PBE0 then relaxes it again on a coarser k-mesh, and its energy is corrected to the usual mesh by the change that r²SCAN shows between the two. In HSE06, where we tested it, that leaves an error of about 2 meV per atom in an insulator, and up to 20 in a metal. Where both functionals give a crystal no moments and a gap of over 0.15 eV, and r²SCAN shows that the coarser mesh displaces its structure, that is corrected in the same way.", "caveats": ["Spin–orbit coupling, which is left out, may narrow this gap. In our tests on 202 insulators with thallium, pooled over methods from PBE and r²SCAN to hybrids and G₀W₀, it took 0.15 eV off the gap in the median, and up to 1.0."]}, "values": {"volume_Å3_per_atom": 29.51, "density_g_per_cm3": 7.97, "formation_energy_eV_per_atom": -0.352, "band_gap_eV": 1.47, "least_direct_gap_eV": 1.89, "magnetic_order": "none"}, "structure": {"cell": {"a": 8.173, "c": 7.068}, "sites": [["Tl", "4a", 0, 0, 0.25], ["Tl", "4b", 0, 0.5, 0.25], ["Se", "8h", 0.1744, 0.6744, 0]], "relaxed_in": "PBE0", "starting_structure": "a measured one from the Crystallography Open Database", "before_relaxation": {"space_group": "I4/mcm", "cell": {"a": 8.02, "c": 6.971}, "sites": [["Tl", "4a", 0, 0, 0.25], ["Tl", "4b", 0, 0.5, 0.25], ["Se", "8h", 0.1784, 0.6784, 0]]}}, "measured": ["Measured at an unlisted temperature: a = 8.020 Å and c = 6.971 Å (Bradtmöller et al., Zeitschrift für anorganische und allgemeine Chemie 620, 1073, 1994; COD 1523293). The relaxed volume is 5.3% larger. In the measured cell, the relaxed fractional coordinates put every atom within 0.05 Å of its measured place."], "notes_on_the_results": {"notes": ["Relaxed TlSe: space group I4/mcm, 8 atoms in the primitive cell, 29.51 Å³ per atom, 7.97 g/cm³", "Neighbours: Tl1 has 8 Se at 3.50 Å and 2 Tl at 3.53 Å [TlSe₈ square antiprism]. Tl2 has 4 Se at 2.68 Å [TlSe₄ tetrahedron, angles 98 to 116°]. Se has 6 Tl (2 at 2.68 and 4 at 3.50 Å, the nearest two 82° apart).", "Formation energy: −0.352 eV per atom, from hcp Tl (space group P6_3/mmc) and trigonal Se (space group P3_121).", "Magnetism: no moments.", "r²SCAN had relaxed the crystal to 29.38 Å³ per atom.", "Band gap (PBE0): 1.47 eV, indirect, from the zone-boundary point k = (1, 0, 0) to a point near k = (0.5, 0.5, 0.26). The least direct gap is 1.89 eV, at a point near k = (1, 0, 0.03). Spin–orbit coupling, which is left out, may narrow this gap. In our tests on 202 insulators with thallium, pooled over methods from PBE and r²SCAN to hybrids and G₀W₀, it took 0.15 eV off the gap in the median, and up to 1.0. On this structure r²SCAN's gap is 0.53 eV, and its least direct gap is 1.05 eV. Here k is in the reciprocal axes of the conventional cell."]}, "run_times": {"this_calculation": ["r²SCAN single point, 5 runs (8 atoms): from 4 s (45 k-points, light settings) to 32 s (45 k-points, spin-polarised) on 4 vCPUs, summing to 56 s.", "r²SCAN relaxation, 2 runs (8 atoms): 25 s (72 k-points, 5 steps) and 35 s (192 k-points, 4 steps) on 4 vCPUs (AMD EPYC).", "PBE0 relaxation (8 atoms, 32 k-points, 5 steps): 3.0 min on 16 vCPUs (AMD EPYC).", "r²SCAN single point with band energies, 4 runs (8 atoms, 5×5×5 k-mesh): from 7 s (bands at 10 k-points) to 22 s (bands at 60 k-points) on 4 vCPUs (AMD EPYC), summing to 47 s.", "PBE0 single point (8 atoms, 4×4×4 k-mesh): 30 s on 16 vCPUs (AMD EPYC).", "PBE0 single point with band energies (8 atoms, 4×4×4 k-mesh, bands at 4 k-points): 73 s on 16 vCPUs (AMD EPYC).", "Together these used 86 vCPU-minutes."]}}